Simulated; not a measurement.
{"formula": "Ga3AlN4", "space_group": "Pm", "property": "Seebeck coefficient against doping and temperature", "of": {"carriers": "electrons"}, "method": {"name": "Boltzmann equation at a constant relaxation time, on HSE06's bands with spin–orbit coupling, as our own script fitted them to its levels and r²SCAN's", "program": "The DFT code and BoltzTraP2 26.3.1"}, "notes": ["BoltzTraP2 interpolated the bands from 255 k-points that symmetry leaves distinct, and misses further points near the edges by about 1 meV.", "Each mass is that of one parabolic band with as many electrons and the same conductivity or Seebeck coefficient.", "The values without an axis are for grains of all orientations side by side. In so low a symmetry the axes are the conductivity's principal ones, which are found anew at each doping and temperature.", "While one sign of carrier conducts, the coefficient depends on how the relaxation time changes with energy, and not on its length. The second set of values has scattering in proportion to the density of states, which in doped crystals missed measurements by more, nearly always falling short, and sometimes had the wrong sign.", "The highest power factor is sought among the dopings of 10¹⁷ to 10²¹ per cm³ that give the coefficient the carriers' own sign, and leave the Fermi level within 0.5 eV of the gap.", "Doping only moves the Fermi level in the static crystal's bands, which is crude at 10²¹ per cm³. Phonon drag and polarons are left out, and whether the crystal can be so doped or so heated isn't calculated.", "The remaining notes are on the crystal's structure and ground state.", "The gap in r²SCAN is typically 20 to 30% too narrow, by our tests."], "caution": "Some of these results are doubtful; see the notes after them.", "structure": {"cell": {"a": 5.139, "b": 3.163, "c": 5.477, "beta": 90.04}, "sites": [["Ga", "1a", 0, 0, 0], ["Ga", "1a", 0.4994, 0, 0.6653], ["Ga", "1b", 0.0001, 0.5, 0.4964], ["Al", "1b", 0.4987, 0.5, 0.1642], ["N", "1a", 0.3819, 0, 0.0055], ["N", "1a", 0.879, 0, 0.6653], ["N", "1b", 0.3798, 0.5, 0.4909], ["N", "1b", 0.8675, 0.5, 0.1642]], "relaxed_in": "r²SCAN", "starting_structure": "a calculated one from the Materials Project"}, "values": {"net_doping_per_cm3": [1e+18, 1e+19, 1e+20, 1e+21], "seebeck_coefficient_microvolt_per_K": {"300 K": [-308, -132, -35, null], "600 K": [-398, -208, -68, null], "900 K": [-452, -259, -98, null]}, "seebeck_coefficient_with_scattering_by_density_of_states_microvolt_per_K": {"300 K": [-260, -95, -18, null], "600 K": [-348, -162, -38, null], "900 K": [-400, -208, -58, null]}, "seebeck_coefficient_by_axis_microvolt_per_K": {"best conducting": {"300 K": [-309, -132, -35, null], "600 K": [-398, -208, -68, null], "900 K": [-452, -259, -98, null]}, "second": {"300 K": [-308, -132, -35, null], "600 K": [-398, -208, -68, null], "900 K": [-452, -259, -98, null]}, "third": {"300 K": [-308, -132, -35, null], "600 K": [-398, -208, -68, null], "900 K": [-452, -259, -98, null]}}, "conductivity_over_relaxation_time_1e18_per_ohm_m_s": {"300 K": [0.12, 1.1, 10, null], "600 K": [0.11, 1.1, 9.9, null], "900 K": [0.11, 1.1, 9.7, null]}, "conductivity_over_relaxation_time_by_axis_1e18_per_ohm_m_s": {"best conducting": {"300 K": [0.12, 1.2, 10, null], "600 K": [0.12, 1.2, 10, null], "900 K": [0.11, 1.1, 10, null]}, "second": {"300 K": [0.12, 1.1, 9.9, null], "600 K": [0.11, 1.1, 9.8, null], "900 K": [0.11, 1.1, 9.6, null]}, "third": {"300 K": [0.11, 1.1, 9.7, null], "600 K": [0.11, 1.1, 9.6, null], "900 K": [0.1, 1.0, 9.4, null]}}, "fermi_level_above_the_conduction_band_bottom_eV": {"300 K": [-0.02, 0.06, 0.31, null], "600 K": [-0.11, 0.03, 0.3, null], "900 K": [-0.21, -0.02, 0.28, null]}, "conductivity_mass_in_electron_masses": {"300 K": [0.24, 0.25, 0.28, null], "600 K": [0.25, 0.25, 0.28, null], "900 K": [0.26, 0.26, 0.29, null]}, "seebeck_mass_in_electron_masses": {"300 K": [0.23, 0.24, 0.25, null], "600 K": [0.24, 0.24, 0.25, null], "900 K": [0.24, 0.24, 0.25, null]}, "highest_power_factor_over_relaxation_time_1e10_W_per_m_K2_s": {"300 K": 2.0, "600 K": 5.5, "900 K": 9.9}, "doping_at_that_power_factor_per_cm3": {"300 K": 1e+19, "600 K": 3e+19, "900 K": 5e+19}, "seebeck_coefficient_at_that_power_factor_microvolt_per_K": {"300 K": -129, "600 K": -134, "900 K": -134}, "gap_of_these_bands_eV": 3.72}, "ground_state": {"method": "r²SCAN", "program": "dft", "energy_above_hull_meV_per_atom": 4, "magnetic_order": "none"}, "notes_on_the_results": {"notes": ["The bands are r²SCAN's, corrected by a fit to HSE06's own levels at 68 k-points. Near the edges the fit misses a point that is left out of it by about 1 meV, on average.", "The bands have a gap of 3.72 eV, against a gap of 2.89 eV in r²SCAN with spin–orbit coupling.", "Within 0.3 eV of their bottom, the conduction bands have minima at Γ (one valley).", "A null Seebeck coefficient at one doping is where the Fermi level would lie over 0.5 eV beyond the gap, which wasn't calculated.", "The remaining notes are on the crystal's structure and ground state.", "An estimate puts this formula's other structure higher. It rests on a stored DFT result in the DFT code's r²SCAN."], "on_the_method": {"known_error": "In our only tests with gaps over 1 eV in r²SCAN, on three oxides and TiCoSb, whose gaps reach 2.2 eV, it fell short of all 14 measured coefficients, typically by a third."}}, "run_times": {"this_property": ["r²SCAN+SOC single point with band energies, 4 runs (8 atoms, 90 k-points): from 8 s (bands at 20 k-points) to 15 s (bands at 117 k-points) on 16 vCPUs (AMD EPYC), summing to 47 s.", "r²SCAN+SOC single point with band energies (8 atoms, 90 k-points, bands at 4 k-points): 14 s on 4 vCPUs (AMD EPYC).", "Gaussian-process model of a hybrid's correction to the bands, 3 runs: 2 to 3 s each on 4 vCPUs (AMD EPYC), summing to 7 s.", "HSE06+SOC single point with band energies, 2 runs (8 atoms, 54 k-points, light settings): 47 s (bands at 28 k-points) and 64 s (bands at 20 k-points) on 16 vCPUs (AMD EPYC).", "BoltzTraP2, band interpolation and Boltzmann transport (8 atoms, 12 bands, 255 irreducible k-points): 14 s on 4 vCPUs (AMD EPYC).", "BoltzTraP2, band interpolation and search for valleys (8 atoms, 12 bands, 255 irreducible k-points): 8 s on 4 vCPUs (AMD EPYC).", "Together these used 45 vCPU-minutes."]}}